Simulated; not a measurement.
{"formula": "NaTl3In2Br6", "space_group": "C2/m", "property": "orbital make-up of the electronic states", "method": {"name": "r²SCAN+rVV10, with Löwdin's projections of the states", "program": "our DFT code", "known_error": "In our tests on 61 crystals, our DFT code and VASP agreed within 0.05 eV on a centre and 1 point on a share nine times in ten, but another choice of orbitals often changes a share by 10 to 60% of itself, and typically moves a centre by 0.1 eV, or by 0.3 for an early metal's d and 0.7 for a metal's p."}, "notes": ["Our DFT code projects the states on free atoms' orbitals, made orthogonal by Löwdin's method, and our own script averages over energy, so counts and shares are approximate.", "A shell's centre is the mean energy of the middle 80% of its filled states, over all its element's atoms, and its marks are the means around their 10% and 90% points. Its count includes its share of the bonds, so a formally empty shell has one too.", "Energies are from the valence-band top, and states are counted down to −17 eV. A shell may have gaps between its marks, so its centre is a mean and needn't be a level. Weight in a distant band can pull a mark far out, and the centre too.", "The shares of the highest filled and the lowest empty state are means over any states that are degenerate with them. Those within 0.3 eV can differ, since a flatter band nearby can outweigh that state.", "The rest of the states lies in shells that aren't named, such as most elements' outer s, or in no orbital, as between the atoms. Most metals' empty p shells aren't projected on, so their neighbours' counts and shares take in part of that weight.", "These states are calculated without spin–orbit coupling, which would split Br 4p, In 5p and Tl 6p.", "The remaining notes are on the crystal's structure and ground state.", "Without spin–orbit coupling, the gap in r²SCAN+rVV10 of a halide of Tl or Pb is typically about 10% too narrow.", "With spin–orbit coupling a gap in r²SCAN+rVV10 is usually too narrow, so it needn't be nearer the real one than the gap without."], "structure": {"cell": {"a": 8.092, "b": 13.352, "c": 7.868, "beta": 108.26}, "sites": [["Na", "2a", 0, 0, 0], ["Tl", "2d", 0, 0.5, 0.5], ["Tl", "4h", 0, 0.1773, 0.5], ["In", "4g", 0, 0.3382, 0], ["Br", "4i", 0.2204, 0, 0.7409], ["Br", "8j", 0.2254, 0.1556, 0.2236]], "relaxed_in": "r²SCAN+rVV10", "starting_structure": "a calculated one from the Alexandria database"}, "values": {"filled_shells": {"Tl 6s": {"electrons_per_atom": 1.9, "centre_eV": -4.35, "lower_mark_eV": -5.5, "upper_mark_eV": -1.3}, "Tl 6p": {"electrons_per_atom": 0.8, "centre_eV": null, "lower_mark_eV": null, "upper_mark_eV": -1.5}, "In 5s": {"electrons_per_atom": 1.9, "centre_eV": -2.52, "lower_mark_eV": -4.6, "upper_mark_eV": -0.3}, "In 5p": {"electrons_per_atom": 0.9, "centre_eV": null, "lower_mark_eV": null, "upper_mark_eV": -1.9}, "Br 4p": {"electrons_per_atom": 5.4, "centre_eV": -2.51, "lower_mark_eV": -4.2, "upper_mark_eV": -1.2}}, "shares_within_0.3_eV_of_the_valence_band_top_percent": {"Br 4p": 49, "In 5s": 38, "Tl 6s": 7, "Tl 6p": 4, "In 5p": 1, "the rest": 2}, "shares_within_0.3_eV_of_the_conduction_band_bottom_percent": {"Tl 6p": 46, "In 5p": 35, "Br 4p": 5, "Tl 6s": 1, "In 5s": 1, "the rest": 12}, "shares_of_the_highest_filled_state_percent": {"Br 4p": 51, "In 5s": 32, "Tl 6s": 10, "Tl 6p": 4, "In 5p": 1, "the rest": 2}, "shares_of_the_lowest_empty_state_percent": {"Tl 6p": 49, "In 5p": 34, "Br 4p": 3, "Tl 6s": 1, "the rest": 13}}, "ground_state": {"method": "r²SCAN+rVV10", "program": "our DFT code", "energy_above_hull_meV_per_atom": 47, "magnetic_order": "none"}, "notes_on_the_results": {"notes": ["Part of Tl 6p lies far down, among the s bands, which pull its lower mark down to −14.8 eV, and can pull its centre too, which comes out at −4.59 eV, so neither is given as a value.", "Part of In 5p lies far down, among the s bands, which pull its lower mark down to −14.7 eV, and can pull its centre too, which comes out at −4.47 eV, so neither is given as a value."]}, "run_times": {"this_property": ["Our DFT code, r²SCAN+rVV10 single point with density of states (12 atoms, 4×4×4 k-mesh, 648-point k-mesh for the density of states): 42 s on 16 vCPUs (Intel Xeon)."]}}